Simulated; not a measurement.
{"formula": "Y2Si2O7", "space_group": "P-1", "property": "refractive index and optical absorption", "method": {"name": "r²SCAN by independent particles, moved to HSE06's gap, without excitons, local fields, phonons or spin–orbit coupling", "program": "dft", "known_error": "In our tests on 54 crystals with direct gaps over 1.2 eV, it missed the refractive index measured below the gap by 3% on average, while Abbe numbers were about a quarter too high, and absorption near the edge was often only half the measured."}, "notes": ["The onsets share the error of HSE06's gap. In our tests on 19 crystals other than halides to which it gave over 6 eV, HSE06 missed the measured gap, mostly an edge of absorption, by 0.65 eV on average, and was usually too narrow.", "The remaining notes are on the crystal's structure and ground state.", "A real form can lie above another if it is made at high pressure or temperature. DFT can also misrank two forms, as r²SCAN puts rutile above anatase, and hcp Co above bcc.", "The gap in r²SCAN is typically 20 to 30% too narrow, by our tests."], "caution": "The crystal's structure or ground state is in some doubt; see the notes after the results.", "values": {"refractive_index_at_long_wavelengths": 1.77, "electronic_permittivity": 3.13, "refractive_index_at_589_nm": 1.79, "refractive_index_at_589_nm_by_polarisation": {"at 34° from c": 1.77, "at 18° from b": 1.78, "at 37° from a": 1.8}, "birefringence_at_long_wavelengths": 0.028, "birefringence_at_589_nm": 0.029, "abbe_number": 63, "onset_of_direct_absorption_at_1_per_μm_eV": 6.87, "onset_above_band_gap_eV": 0.33, "onset_of_direct_absorption_at_10_per_μm_eV": 7.62, "direct_absorption_at_589_nm_per_μm": 0, "efficiency_of_an_ideal_solar_cell_0.5_μm_thick_by_direct_absorption_percent": 0.0}, "measured": ["Measured on Y2Si2O7 (phase not stated): refractive index 1.744 (at 589 nm, greatest principal value).", "Measured on Y2Si2O7 (phase not stated): refractive index 1.738 (at 589 nm, middle principal value).", "Measured on Y2Si2O7 (phase not stated): refractive index 1.731 (at 589 nm, least principal value)."], "structure": {"cell": {"a": 6.608, "b": 6.637, "c": 12.031, "alpha": 94.32, "beta": 91.03, "gamma": 91.83}, "sites": [["Y", "2i", 0.0496, 0.328, 0.1155], ["Y", "2i", 0.1168, 0.0909, 0.3584], ["Y", "2i", 0.3278, 0.8264, 0.1086], ["Y", "2i", 0.3693, 0.219, 0.6332], ["Si", "2i", 0.1442, 0.6262, 0.3808], ["Si", "2i", 0.1549, 0.1486, 0.8844], ["Si", "2i", 0.3775, 0.7251, 0.5947], ["Si", "2i", 0.4882, 0.6659, 0.8247], ["O", "2i", -0.0001, 0.6671, 0.0816], ["O", "2i", 0.0026, 0.9858, 0.8145], ["O", "2i", 0.0372, 0.2283, 0.5753], ["O", "2i", 0.0738, 0.4176, 0.3122], ["O", "2i", 0.2274, 0.9041, 0.6233], ["O", "2i", 0.2318, 0.0841, 0.0041], ["O", "2i", 0.288, 0.7811, 0.3136], ["O", "2i", 0.2863, 0.5741, 0.4897], ["O", "2i", 0.3003, 0.7058, 0.9057], ["O", "2i", 0.3478, 0.212, 0.8141], ["O", "2i", 0.3548, 0.488, 0.1261], ["O", "2i", 0.3823, 0.1373, 0.2114], ["O", "2i", 0.402, 0.569, 0.6947], ["O", "2i", 0.4142, 0.1732, 0.447]], "relaxed_in": "r²SCAN", "starting_structure": "a measured one from the Crystallography Open Database"}, "ground_state": {"method": "r²SCAN", "program": "dft", "energy_above_hull_meV_per_atom": 7, "magnetic_order": "none"}, "notes_on_the_results": {"notes": ["Every transition is moved up by 1.08 eV, which makes the least direct gap 6.68 eV, as in HSE06. The band gap in HSE06 is 6.54 eV, and without phonons nothing is absorbed between the two.", "The transition across r²SCAN's least direct gap, at Γ, is forbidden or nearly so: its Kane energy 2|p|²/m is under 0.01 eV. The first transition at that point whose mean Kane energy is 1 eV or more lies 1.09 eV higher.", "Some polarisation reaches 1 per μm at 6.82 eV, and at 7.21 eV all of them do, a spread of 0.39 eV. The first polarisation lies at 39° from b and the last nearly perpendicular to the ab plane, 60° apart.", "Up to 14 eV, the mean ε₂, smoothed, has a peak of 4.2 at 10.5 eV.", "The remaining notes are on the crystal's structure and ground state.", "The crystal lies 7 meV per atom above another structure of this formula, a measured one (COD 2013549) in space group C2/m."]}, "run_times": {"this_property": ["HSE06 single point with band energies (44 atoms, 12 k-points, bands at 1 k-point): 36 s on 16 vCPUs (AMD EPYC).", "r²SCAN single point with independent-particle optics, 2 runs (44 atoms, 36 k-points): 29 s (1 k-point for the optics, 124 empty bands) and 13 min (167 empty bands) on 16 vCPUs (AMD EPYC).", "Together these used 3.7 vCPU-hours."]}}